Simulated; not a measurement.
{"formula": "ZnIn2Te2S2", "space_group": "P1", "property": "Pockels effect", "method": {"name": "r²SCAN perturbation theory for χ⁽²⁾, the Raman tensors and the Born charges, and r²SCAN+rVV10 finite displacements for the vibrations at Γ, in a clamped cell at 0 K and at low optical frequency", "program": "The DFT code, with our own scripts for combining those by Veithen, Gonze and Ghosez's formula", "known_error": "In our tests on three crystals whose gaps in r²SCAN are under 1.5 eV, CdSe's r was 0.9 times the measured one, GaAs's 1.4 times, and CuCl's had the wrong sign."}, "notes": ["r is in Voigt's notation, with x along a, y along b and z normal to both. Symmetry gives the entries that aren't listed, and all change sign in the inverted crystal.", "Each largest value is over all polarisations of the light and directions of the field. The field's sense, which isn't given, is the one that makes r positive, and its parts' signs follow that.", "A field E changes the refractive index n by −n³rE/2.", "The electrons' and the ions' parts are given for the six largest entries only.", "The values leave out spin–orbit coupling.", "The remaining notes are on the crystal's structure and ground state.", "The gap in r²SCAN+rVV10 is typically 20 to 30% too narrow, by our tests."], "structure": {"cell": {"a": 5.654, "b": 5.936, "c": 7.127, "alpha": 67.29, "beta": 66.62, "gamma": 89.88}, "sites": [["Zn", "1a", 0, 0, 0], ["In", "1a", 0.2737, 0.7733, 0.5093], ["In", "1a", 0.4928, 0.5381, 0.0169], ["Te", "1a", 0.063, 0.1518, 0.2833], ["Te", "1a", 0.8631, 0.3711, 0.7302], ["S", "1a", 0.3731, 0.9038, 0.7688], ["S", "1a", 0.6528, 0.6617, 0.2485]], "relaxed_in": "r²SCAN+rVV10", "starting_structure": "a calculated one from the Open Quantum Materials Database"}, "values": {"largest_r_pm_per_V": 6.73, "largest_n3r_pm_per_V": 142, "largest_n3r_over_the_permittivity_along_the_field_pm_per_V": 13.2, "of_the_largest_r": {"light_polarised": "at θ = 51° from z and φ = 124° from x", "field": "at θ = 47° from z and φ = 126° from x", "electrons_part_pm_per_V": 5.23, "ions_part_pm_per_V": 1.5, "clamped_permittivity_along_the_field": 10.8, "vibrations_that_give_most": [{"frequency_cm-1": 86, "part_pm_per_V": 1.01, "kinetic_energy": "52% on Te, 24% on In and 19% on Zn"}, {"frequency_cm-1": 285, "part_pm_per_V": 0.63, "kinetic_energy": "86% on S"}, {"frequency_cm-1": 64, "part_pm_per_V": 0.47, "kinetic_energy": "46% on In, 38% on Te and 10% on Zn"}]}, "r_pm_per_V": {"r63": -4.84, "r52": -4.32, "r41": -4.18, "r43": 1.7, "r32": 1.47, "r33": 1.46, "r42": 1.04, "r23": 1.04, "r53": 1.03, "r22": 0.9, "r11": 0.83, "r12": -0.57, "r61": -0.47, "r31": 0.37, "r13": 0.3, "r51": 0.19, "r62": 0.15, "r21": 0.04}, "electrons_parts_pm_per_V": {"r63": -3.87, "r52": -3.79, "r41": -3.5, "r43": 1.04, "r32": 1.03, "r33": 0.93}, "ions_parts_pm_per_V": {"r63": -0.97, "r52": -0.52, "r41": -0.68, "r43": 0.66, "r32": 0.43, "r33": 0.53}, "refractive_indices_for_light_polarised": {"at θ = 84° from z and φ = −9° from x": 2.612, "at θ = 50° from z and φ = −105° from x": 2.682, "at θ = 41° from z and φ = 88° from x": 2.798}}, "ground_state": {"method": "r²SCAN+rVV10", "program": "dft", "energy_above_hull_meV_per_atom": 46, "magnetic_order": "none"}, "notes_on_the_results": {"notes": ["The electrons' response keeps r²SCAN's own gap, which is about 1.4 eV on its k-mesh, though a mesh can miss the band edges. The cell is clamped, as above its acoustic resonances, so the part that a piezoelectric strain adds is left out.", "The product n³r is largest for about the same light and field as r.", "The ratio of n³r to the clamped permittivity along the field is largest for about the same light and field as n³r. That permittivity is 10.7."]}, "run_times": {"this_property": ["r²SCAN DFPT Raman tensors and χ⁽²⁾ with their ground state (7 atoms, 4×4×4 k-mesh, 720-point k-mesh for the density and further k-points of its own for the field's response): 26 min on 16 vCPUs (Intel Xeon).", "r²SCAN+rVV10 finite-difference Γ-point phonons with their ground state (7 atoms, 150 k-points): 4.3 min on 16 vCPUs (Intel Xeon).", "r²SCAN DFPT permittivity and Born charges with their ground state (7 atoms, 150 k-points, 378-point k-mesh for the density and further k-points of its own for the field's response): 1.9 min on 16 vCPUs (AMD EPYC).", "Together these used 8.6 vCPU-hours."]}}